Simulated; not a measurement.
{"formula": "Sc2CrIr5B2", "space_group": "P4/mbm", "property": "a calculation that gave no result", "of": {"calculation": "the vibrations' shifts with pressure"}, "method": {"name": "the vibrations' shifts with pressure, for the crystal as relaxed in r²SCAN", "program": "dft"}, "notes": ["The remaining notes are on the crystal's structure and ground state.", "r²SCAN can give a metal moments that are too large, or that the real one lacks, and can choose the wrong order."], "caution": "The crystal's structure or ground state is in some doubt; see the notes after the results.", "structure": {"cell": {"a": 9.386, "c": 3.042}, "sites": [["Sc", "4g", 0.1767, 0.6767, 0], ["Cr", "2a", 0, 0, 0], ["Ir", "2c", 0, 0.5, 0.5], ["Ir", "8j", 0.0705, 0.218, 0.5], ["B", "4g", 0.377, 0.877, 0]], "relaxed_in": "r²SCAN", "starting_structure": "a calculated one from the Materials Cloud three-dimensional crystals database, as copied in the data set Massive Atomic Diversity"}, "ground_state": {"method": "r²SCAN", "program": "dft", "energy_above_hull_meV_per_atom": 0, "magnetic_order": "antiferromagnetic"}, "notes_on_the_results": {"notes": ["It was stopped before it finished.", "The remaining notes are on the crystal's structure and ground state.", "A non-collinear magnetic order, of which none was calculated, is likely to be lower.", "In its magnetic order, a distortion shifts atoms by up to 0.02 Å, which is averaged out in the structure that is given."]}, "run_times": {"this_calculation": ["r²SCAN relaxation in a fixed cell, 8 runs (80 atoms, 96 k-points, spin-polarised): from 8.2 min to 14 min (both of those: 3 steps) on 16 vCPUs (AMD EPYC), summing to 86 min.", "r²SCAN finite-difference Γ-point phonons with their ground state, unfinished (80 atoms, 96 k-points, spin-polarised): 13 h on 32 vCPUs (Intel Xeon).", "Together these used 423 vCPU-hours."]}}